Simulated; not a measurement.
{"formula": "V6AuAl5", "space_group": "Immm", "property": "plasma frequency and Fermi velocity", "method": {"name": "r²SCAN", "program": "The DFT code and BoltzTraP2 26.3.1", "known_error": "In our tests on 28 metals, its plasma frequencies missed the measured ones by 13% in the median and were mostly too high, most of all in the magnets Fe and FeSn, at 1.7 and 2.6 times the measured."}, "notes": ["BoltzTraP2 interpolated the bands from 192 irreducible k-points. The sums over the Fermi surface are at 300 K, without spin–orbit coupling. The plasma frequency is Drude's, unscreened. All electrons are taken to have one mean free path λ, which isn't calculated. Correlations that make electrons heavier are left out.", "These are the figures of the magnetic order that is given, and can change much with that order.", "The remaining notes are on the crystal's structure and ground state.", "A non-collinear magnetic order, of which none was calculated, may be lower.", "r²SCAN can give a metal moments that are too large, or that the real one lacks, and can choose the wrong order.", "r²SCAN's large moments on V made several metals' volumes over 5% too large in our tests."], "values": {"plasma_frequency_eV": 2.76, "rms_fermi_velocity_1e5_m_per_s": 4.13, "resistivity_times_mean_free_path_1e-16_ohm_m2": 28.0, "lowest_plasma_frequency_eV": 2.22, "highest_plasma_frequency_eV": 3.51, "resistivity_times_mean_free_path_along_best_axis_1e-16_ohm_m2": 18.2, "resistivity_times_mean_free_path_along_worst_axis_1e-16_ohm_m2": 43.2}, "structure": {"cell": {"a": 4.067, "b": 8.146, "c": 10.688}, "sites": [["V", "4g", 0, 0.2685, 0], ["V", "8l", 0, 0.2391, 0.3291], ["Au", "2b", 0, 0.5, 0.5], ["Al", "2c", 0.5, 0.5, 0], ["Al", "4i", 0, 0, 0.1524], ["Al", "4j", 0.5, 0, 0.3252]], "relaxed_in": "r²SCAN", "starting_structure": "a calculated one from the Alexandria database"}, "ground_state": {"method": "r²SCAN", "program": "dft", "energy_above_hull_meV_per_atom": 0, "magnetic_order": "antiferromagnetic"}, "notes_on_the_results": {"notes": ["The plasma frequency is 3.51 eV along a, 2.35 along b and 2.22 along c, with a root mean square of 2.76. On their own k-mesh, these sums have 0.25 states per eV and atom at the Fermi level.", "The resistivity times λ is 18.2 × 10⁻¹⁶ Ω m² along a, 34.7 along b and 43.2 along c, with a harmonic mean of 28.0."]}, "run_times": {"this_property": ["r²SCAN single point with band energies, 3 runs (12 atoms, 540 k-points, spin-polarised): from 25 s (bands at 78 k-points) to 69 s (bands at 320 k-points) on 16 vCPUs (AMD EPYC), summing to 2.1 min.", "BoltzTraP2, band interpolation and Boltzmann transport, 2 runs (12 atoms, 8 bands): 3 s (78 irreducible k-points) and 3 s (192 irreducible k-points) on 4 vCPUs (AMD EPYC).", "Together these used 34 vCPU-minutes."]}}